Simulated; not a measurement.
{"formula": "ZnH2C4O4", "space_group": "C2/c", "property": "Seebeck coefficient against doping and temperature", "of": {"carriers": "holes"}, "method": {"name": "Boltzmann equation at a constant relaxation time, on HSE06's bands with spin–orbit coupling", "program": "The DFT code and BoltzTraP2 26.3.1", "known_error": "In our only tests with gaps over 1 eV in r²SCAN, on three oxides and TiCoSb, whose gaps reach 2.2 eV, it fell short of all 14 measured coefficients, typically by a third. Our tests had bands that were fitted to HSE06's levels at fewer k-points. Our checks add no k-points between the lines that a note describes, so a value can occasionally be off by several times what they show, above all where many bands cross near an edge, as in a supercell."}, "notes": ["Each mass is that of one parabolic band with as many holes and the same conductivity or Seebeck coefficient.", "The values without an axis are for grains of all orientations side by side. In so low a symmetry the axes are the conductivity's principal ones, which are found anew at each doping and temperature.", "While one sign of carrier conducts, the coefficient depends on how the relaxation time changes with energy, and not on its length. The second set of values has scattering in proportion to the density of states, which in doped crystals missed measurements by more, nearly always falling short, and sometimes had the wrong sign.", "Doping only moves the Fermi level in the static crystal's bands, which is crude at 10²¹ per cm³. Phonon drag and polarons are left out, and whether the crystal can be so doped or so heated isn't calculated.", "The remaining notes are on the crystal's structure and ground state.", "The gap in r²SCAN is typically 20 to 30% too narrow, by our tests."], "caution": "Some of these results are doubtful; see the notes after them.", "structure": {"cell": {"a": 8.241, "b": 5.296, "c": 11.351, "beta": 104.6}, "sites": [["Zn", "4e", 0, 0.1531, 0.25], ["H", "8f", 0.0827, 0.3042, 0.031], ["C", "8f", 0.2007, 0.2109, 0.0348], ["C", "8f", 0.2486, 0.0019, 0.6216], ["O", "8f", 0.1193, 0.3775, 0.3791], ["O", "8f", 0.1569, 0.0577, 0.6922]], "relaxed_in": "r²SCAN", "starting_structure": "a measured one from the Crystallography Open Database"}, "values": {"net_doping_per_cm3": [1e+18, 1e+19, 1e+20, 1e+21], "seebeck_coefficient_microvolt_per_K": {"300 K": [731, 533, 336, 148], "600 K": [804, 606, 407, 212], "900 K": [843, 644, 446, 249]}, "seebeck_coefficient_with_scattering_by_density_of_states_microvolt_per_K": {"300 K": [684, 486, 290, 109], "600 K": [763, 565, 367, 173], "900 K": [807, 609, 411, 214]}, "seebeck_coefficient_by_axis_microvolt_per_K": {"best conducting": {"300 K": [734, 536, 339, 154], "600 K": [814, 615, 417, 222], "900 K": [850, 651, 453, null]}, "second": {"300 K": [730, 532, 334, 143], "600 K": [791, 592, 394, 196], "900 K": [823, 625, 426, 227]}, "third": {"300 K": [723, 525, 328, 138], "600 K": [811, 612, 415, 224], "900 K": [881, 683, 485, 293]}}, "conductivity_over_relaxation_time_1e18_per_ohm_m_s": {"300 K": [0.0059, 0.059, 0.58, 5.2], "600 K": [0.0041, 0.041, 0.41, 3.8], "900 K": [0.003, 0.03, 0.3, 2.8]}, "conductivity_over_relaxation_time_by_axis_1e18_per_ohm_m_s": {"best conducting": {"300 K": [0.0083, 0.082, 0.82, 7.3], "600 K": [0.0061, 0.061, 0.61, 5.7], "900 K": [0.0047, 0.047, 0.47, null]}, "second": {"300 K": [0.0077, 0.077, 0.76, 6.8], "600 K": [0.0051, 0.051, 0.5, 4.6], "900 K": [0.0035, 0.035, 0.34, 3.2]}, "third": {"300 K": [0.0017, 0.017, 0.17, 1.4], "600 K": [0.0012, 0.012, 0.11, 1.0], "900 K": [0.00094, 0.0094, 0.094, 0.9]}}, "fermi_level_below_the_valence_band_top_eV": {"300 K": [-0.16, -0.1, -0.04, 0.03], "600 K": [-0.38, -0.26, -0.14, -0.01], "900 K": [-0.62, -0.44, -0.26, -0.08]}, "conductivity_mass_in_electron_masses": {"300 K": [4.8, 4.8, 4.8, 5.4], "600 K": [6.9, 6.9, 6.9, 7.5], "900 K": [9.3, 9.3, 9.4, 9.9]}, "seebeck_mass_in_electron_masses": {"300 K": [6.3, 6.3, 6.3, 6.0], "600 K": [5.5, 5.5, 5.5, 5.3], "900 K": [5.0, 5.0, 5.0, 4.8]}, "highest_power_factor_over_relaxation_time_1e10_W_per_m_K2_s": {"300 K": 12, "600 K": 17, "900 K": 18}, "doping_at_that_power_factor_per_cm3": {"300 K": 7e+20, "600 K": 1e+21, "900 K": 1e+21}, "seebeck_coefficient_at_that_power_factor_microvolt_per_K": {"300 K": 171, "600 K": 212, "900 K": 249}, "gap_of_these_bands_eV": 4.67}, "ground_state": {"method": "r²SCAN", "program": "dft", "energy_above_hull_meV_per_atom": 189, "magnetic_order": "none"}, "notes_on_the_results": {"notes": ["HSE06's levels were calculated at every k-point. A rough fit to them, from r²SCAN's bands, served only to choose the first of those k-points.", "The bands have a gap of 4.67 eV, against a gap of 3.48 eV in r²SCAN with spin–orbit coupling.", "Within 0.3 eV of their top, the valence bands have maxima at a point near k = (0.01, 0.49, 0) (2 valleys) and at a point near k = (1, 0.21, 0) (2 valleys, 0.17 eV lower). Here k is in the reciprocal axes of the conventional cell. Valleys with a barrier of under 15 meV between them count as one. Where two bands cross, the interpolation can make the crossing look like a valley.", "The sums count the calculated bands' states within 1.2 eV of the band edges, with BoltzTraP2's limit on the Fermi function's argument (fd._FD_XMAX) set to 60. For the second set, our script finds the mean squared velocity at each energy in bins of 0.005 meV, on up to eight randomly shifted k-meshes.", "BoltzTraP2 interpolated the bands from 351 k-points that symmetry leaves distinct, and misses further points near the edges by about 1 meV. The crystal's lattice planes lie up to 11.0 Å apart, so each k-point near a band edge was put on a line of 12 across the zone, at right angles to those planes. As a check, the sums were repeated with lines of half as many, and with a Fourier series that is smoother from one line to the next, each time with other random shifts. That changes the given tables of Seebeck coefficients and conductivities by 5% or less, with a coefficient's size taken as at least 86 μV/K and at most 500. Any that it changes by over 5%, or doesn't give, is null, as is an axis's coefficient wherever its conductivity is. So is any mass or power factor that rests on one, or itself changes by over 10%, or whose best doping isn't settled.", "The highest power factor is sought among the dopings of 10¹⁷ to 10²¹ per cm³ that give the coefficient the carriers' own sign, and leave the Fermi level within 0.5 eV of the gap. At 600 and 900 K it is still rising at one of those limits."]}, "run_times": {"this_property": ["r²SCAN+SOC single point with band energies, 4 runs (22 atoms, 36 k-points): from 10 s (bands at 11 k-points) to 28 s (bands at 69 k-points) on 16 vCPUs (AMD EPYC), summing to 83 s.", "Gaussian-process model of a hybrid's correction to the bands, 5 runs: 1 to 3 s each on 4 vCPUs (Intel Xeon), summing to 9 s.", "HSE06+SOC single point with band energies, 4 runs (22 atoms, 24 k-points, light settings): from 88 s (bands at 12 k-points) to 1.7 min (bands at 18 k-points) on 16 vCPUs (AMD EPYC), summing to 6.2 min.", "HSE06+SOC single point with band energies, 4 runs (22 atoms, 24 k-points, light settings): from 7.8 min (bands at 110 k-points) to 16 min (bands at 87 k-points) on 16 vCPUs (Intel Xeon), summing to 43 min.", "BoltzTraP2, band interpolation and Boltzmann transport, 3 runs (22 atoms, 13 bands): from 21 s (180 irreducible k-points) to 26 s (351 irreducible k-points) on 4 vCPUs (Intel Xeon), summing to 69 s.", "BoltzTraP2, band interpolation and search for valleys (22 atoms, 13 bands, 105 irreducible k-points): 2 s on 4 vCPUs (Intel Xeon).", "Together these used 14 vCPU-hours."]}}